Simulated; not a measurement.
{"material": "amorphous Hf₀.₉Lu₀.₁O₁.₉₅ on Si", "family": "amorphous insulators on silicon, germanium and other cubic channels", "design": {"channel": "Si", "host": "Hf", "guest": "Lu", "share": 0.1, "nitrogen": 0}, "what": "one periodic stack of amorphous Hf₀.₉Lu₀.₁O₁.₉₅ and Si(001), with two interfaces", "formula": "Hf34Lu4O90Si88", "method": "A stack is periodic, with two abrupt interfaces on Si(001), and has no native oxide, interlayer, hydrogen or fixed charge. The insulator has just enough extra anions to take the electrons of the faces' cut bonds. The insulator was melted and quenched between the faces by the learned potential PET-MAD, with every mass set to 25 u, under restraints that keep the channel whole, its back bonds free of anions, the anions apart and the film unpolarised. Then r²SCAN relaxed it for up to about eight steps at one k-point, with the channel's inner planes held, and lined up the two sides by the potentials at their atoms. The insulator's edges are medians over 6 cells of the glass alone, which PET-MAD quenched and r²SCAN relaxed. They are from PBE0 with 1/ε∞ of exact exchange, in one snapshot of PET-MAD's zero-point and 300 K vibrations. The channel's edges are HSE06's at r²SCAN's lattice, with the valence edge raised as spin–orbit coupling raises r²SCAN's. The code is our DFT code, but for the channel's lattice and spin–orbit shift and the glass's ε∞, which are VASP's.", "check_against_measurements": {"summary": "This method failed its check, against internal photoemission from one group on 12 channels and photoemission from seven groups on silicon. Between channels, a change in the insulator's conduction edge over the channel's valence edge was 0.68 eV off (root mean square), where 0.5 was allowed and predicting no change gives 0.70. A change of insulator was 0.69 eV off for electrons, against 0.64, and 0.87 for holes, against 0.92. Without silica, both were about twice as far off as predicting no change. Against internal photoemission, the conduction edges of insulators other than silica lay 0.5 eV too low on silicon, on average, and 0.5 eV too high on germanium. Barriers for holes were 0.7 eV too high on average, and Al₂O₃'s and HfO₂'s on silicon 0.9 to 2.3 eV too high. Nine of the alloy channels weren't compared, SiGe among them. The channel's gap, which the barrier for electrons subtracts, is unchecked, as are the density, the permittivity and the bonds.", "properties": {}}, "caveats": ["The potential feels no long-range field, and it sets where the ions near the interface end up, and so the interface's dipole. Melting eight pairs again in r²SCAN moved their mean barriers by up to 0.7 eV, and the standard errors leave that out.", "A stack has a gap if r²SCAN gives it over 0.3 eV at its one k-point. The others are averaged in, and the mean is unsound if they are the majority.", "By our own rule, a cell is partly crystallised if its cations' strongest Bragg peak is over half a perfect crystal's. Glassy ones have 0.15 to 0.4 of it, and some lie between.", "The hybrid's gaps of these glasses can miss those of real films by about 2 eV either way. Silica's is 9.9 eV against a measured 8.9 (Afanas'ev and Stesmans, 2000)."], "against_photoemission": "This very pair wasn't compared. In the check's HfO₂ on Si, the insulator's conduction edge over the channel's valence edge is 0.65 eV below the median of 3 series of measurements (whose values span 0.1 eV), and the barrier for holes is 1.12 eV above the median of 6 series of measurements (whose values span 0.6 eV). In the check's Hf₀.₉Si₀.₁O₂ on Si, the insulator's conduction edge over the channel's valence edge is 0.25 eV below one group's measured value, and the barrier for holes is 0.63 eV above one group's measured value. This design may miss by another amount.", "this_stack": {"electron_barrier_ev": 1.627, "hole_barrier_ev": 3.44, "r2scan_gap_at_one_k_point_ev": 1.228}, "mean_of_all_stacks": {"electron_barrier_ev": 1.432, "hole_barrier_ev": 3.639, "percent_with_a_gap": 100.0}, "partly_crystallised": false, "strongest_bragg_peak_of_the_cations": 0.338, "mean_atom_of_the_channel_faces": {"bonds_to_insulator_anions": 2.0, "bonds_to_insulator_cations": 0.0, "bonds_along_the_face": 0.0, "share_with_under_four_bonds": 0.0}, "largest_force_left_ev_angstrom": 0.067, "quench_ps": 13.8, "structure_from_learned_potential": {"lattice_angstrom": [[10.88, 0.0, 0.0], [0.0, 10.88, 0.0], [0.0, 0.0, 30.513]], "sites_fractional": [["Si", 0.9795, 0.9837, 0.4422], ["Si", 0.2847, 0.2721, 0.4507], ["Si", 0.0319, 0.5251, 0.4451], ["Si", 0.2331, 0.7366, 0.4464], ["Si", 0.5268, 0.028, 0.4479], ["Si", 0.737, 0.2425, 0.4488], ["Si", 0.4848, 0.4862, 0.444], ["Si", 0.7656, 0.782, 0.4494], ["Si", 0.1351, 0.375, 0.4039], ["Si", 0.3805, 0.1293, 0.4035], ["Si", 0.1255, 0.8753, 0.4007], ["Si", 0.3745, 0.6283, 0.4013], ["Si", 0.6266, 0.3756, 0.4015], ["Si", 0.8739, 0.1321, 0.4016], ["Si", 0.6267, 0.8816, 0.4023], ["Si", 0.8743, 0.6297, 0.4055], ["Si", 0.0043, 0.254, 0.3583], ["Si", 0.2531, 0.0025, 0.3582], ["Si", 0.9984, 0.7497, 0.3571], ["Si", 0.2528, 0.5005, 0.3566], ["Si", 0.5022, 0.2513, 0.3565], ["Si", 0.7511, 0.0046, 0.3566], ["Si", 0.5014, 0.7533, 0.3578], ["Si", 0.7534, 0.5031, 0.3585], ["Si", 0.125, 0.125, 0.312], ["Si", 0.375, 0.375, 0.312], ["Si", 0.125, 0.625, 0.312], ["Si", 0.375, 0.875, 0.312], ["Si", 0.625, 0.125, 0.312], ["Si", 0.875, 0.375, 0.312], ["Si", 0.625, 0.625, 0.312], ["Si", 0.875, 0.875, 0.312], ["Si", 0.0, 0.0, 0.2674], ["Si", 0.25, 0.25, 0.2674], ["Si", 0.0, 0.5, 0.2674], ["Si", 0.25, 0.75, 0.2674], ["Si", 0.5, 0.0, 0.2674], ["Si", 0.75, 0.25, 0.2674], ["Si", 0.5, 0.5, 0.2674], ["Si", 0.75, 0.75, 0.2674], ["Si", 0.125, 0.375, 0.2228], ["Si", 0.375, 0.125, 0.2228], ["Si", 0.125, 0.875, 0.2228], ["Si", 0.375, 0.625, 0.2228], ["Si", 0.625, 0.375, 0.2228], ["Si", 0.875, 0.125, 0.2228], ["Si", 0.625, 0.875, 0.2228], ["Si", 0.875, 0.625, 0.2228], ["Si", 0.0, 0.25, 0.1783], ["Si", 0.25, 0.0, 0.1783], ["Si", 0.0, 0.75, 0.1783], ["Si", 0.25, 0.5, 0.1783], ["Si", 0.5, 0.25, 0.1783], ["Si", 0.75, 0.0, 0.1783], ["Si", 0.5, 0.75, 0.1783], ["Si", 0.75, 0.5, 0.1783], ["Si", 0.125, 0.125, 0.1337], ["Si", 0.375, 0.375, 0.1337], ["Si", 0.125, 0.625, 0.1337], ["Si", 0.375, 0.875, 0.1337], ["Si", 0.625, 0.125, 0.1337], ["Si", 0.875, 0.375, 0.1337], ["Si", 0.625, 0.625, 0.1337], ["Si", 0.875, 0.875, 0.1337], ["Si", 0.9981, 0.002, 0.0873], ["Si", 0.253, 0.2491, 0.0875], ["Si", 0.0039, 0.497, 0.0906], ["Si", 0.2507, 0.7448, 0.0879], ["Si", 0.5055, 0.9968, 0.0903], ["Si", 0.7555, 0.2408, 0.0882], ["Si", 0.5012, 0.4946, 0.086], ["Si", 0.7465, 0.7507, 0.0895], ["Si", 0.1275, 0.3774, 0.0434], ["Si", 0.3848, 0.1202, 0.0457], ["Si", 0.1143, 0.8662, 0.0447], ["Si", 0.3775, 0.6224, 0.04], ["Si", 0.6223, 0.3526, 0.0439], ["Si", 0.8804, 0.1241, 0.0377], ["Si", 0.625, 0.8734, 0.0432], ["Si", 0.8654, 0.6135, 0.0496], ["Si", 0.9864, 0.2828, 0.9955], ["Si", 0.2704, 0.9738, 0.0088], ["Si", 0.9888, 0.723, 0.0023], ["Si", 0.2244, 0.5243, 0.9967], ["Si", 0.5256, 0.2088, 0.9934], ["Si", 0.7383, 0.0035, 0.995], ["Si", 0.4791, 0.7725, 0.9964], ["Si", 0.7631, 0.4683, 0.0058], ["Hf", 0.9937, 0.8056, 0.6984], ["O", 0.7057, 0.8599, 0.7859], ["O", 0.9913, 0.3084, 0.835], ["O", 0.1908, 0.9876, 0.5608], ["O", 0.9615, 0.8323, 0.5551], ["O", 0.7716, 0.4844, 0.879], ["O", 0.0136, 0.488, 0.7096], ["O", 0.469, 0.8018, 0.8577], ["O", 0.0834, 0.8429, 0.9159], ["O", 0.0281, 0.1221, 0.7442], ["O", 0.8633, 0.6993, 0.7247], ["O", 0.0329, 0.0432, 0.4865], ["Hf", 0.6704, 0.0216, 0.8113], ["O", 0.2821, 0.7925, 0.8055], ["O", 0.0177, 0.0587, 0.6149], ["Hf", 0.0116, 0.1021, 0.8148], ["Hf", 0.8894, 0.6876, 0.5821], ["Hf", 0.373, 0.6417, 0.8445], ["O", 0.3488, 0.8866, 0.6218], ["Hf", 0.1566, 0.0042, 0.9124], ["O", 0.2922, 0.7959, 0.4893], ["O", 0.424, 0.3863, 0.7304], ["O", 0.728, 0.7395, 0.8913], ["O", 0.7082, 0.7384, 0.5972], ["O", 0.5913, 0.8936, 0.6822], ["Hf", 0.9921, 0.01, 0.5483], ["O", 0.2127, 0.6746, 0.8716], ["Hf", 0.4957, 0.0431, 0.7157], ["O", 0.63, 0.6372, 0.7272], ["O", 0.4695, 0.2564, 0.9481], ["O", 0.6969, 0.7581, 0.4955], ["O", 0.8369, 0.1016, 0.794], ["Hf", 0.1956, 0.0206, 0.7346], ["Hf", 0.1934, 0.5365, 0.7444], ["O", 0.538, 0.0371, 0.8617], ["O", 0.773, 0.3322, 0.5915], ["Hf", 0.5567, 0.823, 0.62], ["O", 0.7994, 0.5658, 0.5409], ["O", 0.2385, 0.6283, 0.6243], ["O", 0.6622, 0.4331, 0.679], ["Hf", 0.8246, 0.1206, 0.7225], ["O", 0.6815, 0.5309, 0.9684], ["O", 0.4872, 0.9955, 0.499], ["O", 0.0602, 0.1262, 0.8798], ["Hf", 0.351, 0.3228, 0.7908], ["O", 0.3142, 0.0259, 0.8833], ["O", 0.7823, 0.9309, 0.9508], ["Hf", 0.6239, 0.3173, 0.6313], ["O", 0.8053, 0.0631, 0.5578], ["O", 0.0571, 0.2618, 0.9497], ["O", 0.8105, 0.4952, 0.7882], ["Hf", 0.3778, 0.941, 0.8276], ["O", 0.9647, 0.688, 0.8609], ["Hf", 0.0975, 0.7715, 0.8153], ["O", 0.5732, 0.4954, 0.582], ["O", 0.2709, 0.2141, 0.5001], ["Hf", 0.342, 0.276, 0.6797], ["O", 0.9906, 0.4565, 0.489], ["Hf", 0.4018, 0.5538, 0.5975], ["Lu", 0.3611, 0.8874, 0.5424], ["Hf", 0.8854, 0.8393, 0.8936], ["O", 0.2053, 0.0439, 0.8003], ["O", 0.7613, 0.1791, 0.6585], ["O", 0.3681, 0.8754, 0.9854], ["O", 0.3878, 0.3799, 0.4609], ["Hf", 0.2934, 0.7608, 0.6741], ["O", 0.4925, 0.9828, 0.7804], ["Hf", 0.6264, 0.6257, 0.5368], ["O", 0.2109, 0.4167, 0.6792], ["O", 0.4899, 0.5461, 0.8788], ["O", 0.3499, 0.6316, 0.721], ["O", 0.0337, 0.4796, 0.8941], ["Hf", 0.6328, 0.0842, 0.5398], ["O", 0.9803, 0.2406, 0.5552], ["Hf", 0.647, 0.5834, 0.9085], ["O", 0.1841, 0.1543, 0.6824], ["Lu", 0.6054, 0.8906, 0.9052], ["O", 0.1432, 0.906, 0.6719], ["O", 0.54, 0.7415, 0.9492], ["O", 0.3279, 0.5104, 0.7989], ["O", 0.2974, 0.1927, 0.6111], ["O", 0.313, 0.4355, 0.5606], ["O", 0.6552, 0.0982, 0.7434], ["Hf", 0.0952, 0.6345, 0.9191], ["O", 0.7634, 0.9593, 0.8657], ["Hf", 0.9093, 0.4942, 0.8391], ["O", 0.1303, 0.6323, 0.4591], ["O", 0.2674, 0.2937, 0.8573], ["Hf", 0.0813, 0.5321, 0.6448], ["O", 0.8744, 0.3818, 0.9861], ["O", 0.4681, 0.6737, 0.6511], ["O", 0.9989, 0.9238, 0.8397], ["Hf", 0.1048, 0.3116, 0.8879], ["O", 0.5049, 0.1824, 0.6675], ["O", 0.8769, 0.2964, 0.7246], ["Lu", 0.815, 0.4989, 0.7231], ["O", 0.4419, 0.4139, 0.6443], ["O", 0.4683, 0.7175, 0.5652], ["Hf", 0.0576, 0.2995, 0.71], ["Hf", 0.7126, 0.8031, 0.7272], ["O", 0.2318, 0.5053, 0.944], ["O", 0.6253, 0.0979, 0.9784], ["Hf", 0.9032, 0.2112, 0.6146], ["Hf", 0.3531, 0.266, 0.5549], ["O", 0.8738, 0.8844, 0.4579], ["O", 0.1745, 0.3489, 0.76], ["O", 0.346, 0.9211, 0.712], ["O", 0.6394, 0.128, 0.4675], ["O", 0.5461, 0.5445, 0.4872], ["O", 0.0811, 0.8641, 0.755], ["O", 0.4898, 0.2556, 0.8213], ["O", 0.7781, 0.302, 0.4948], ["O", 0.0797, 0.6048, 0.7895], ["O", 0.1143, 0.6366, 0.9904], ["O", 0.3532, 0.1605, 0.7379], ["Hf", 0.8914, 0.3952, 0.5376], ["Hf", 0.2028, 0.0295, 0.6242], ["O", 0.9915, 0.5225, 0.5859], ["O", 0.5366, 0.2247, 0.5653], ["O", 0.8539, 0.9357, 0.7039], ["O", 0.0082, 0.3314, 0.6452], ["O", 0.9331, 0.7146, 0.9518], ["Lu", 0.4307, 0.2011, 0.8836], ["Hf", 0.5021, 0.534, 0.6998], ["O", 0.5522, 0.9621, 0.5781], ["O", 0.2025, 0.0534, 0.9706], ["O", 0.1377, 0.6742, 0.6981], ["O", 0.9623, 0.6938, 0.6429]]}, "structure_after_r2scan": {"lattice_angstrom": [[10.88, 0.0, 0.0], [0.0, 10.88, 0.0], [0.0, 0.0, 30.513]], "sites_fractional": [["Si", 0.9745, 0.9855, 0.4414], ["Si", 0.2792, 0.2751, 0.4485], ["Si", 0.0289, 0.5298, 0.4445], ["Si", 0.2297, 0.7388, 0.4458], ["Si", 0.5236, 0.0321, 0.4461], ["Si", 0.7333, 0.2463, 0.4474], ["Si", 0.4806, 0.4861, 0.4445], ["Si", 0.7624, 0.785, 0.4471], ["Si", 0.1308, 0.3786, 0.4035], ["Si", 0.3763, 0.1313, 0.4026], ["Si", 0.1225, 0.8776, 0.4009], ["Si", 0.3723, 0.6296, 0.4021], ["Si", 0.6231, 0.3789, 0.4013], ["Si", 0.8715, 0.1346, 0.4013], ["Si", 0.6229, 0.8839, 0.4014], ["Si", 0.8719, 0.6315, 0.4051], ["Si", 0.0036, 0.2542, 0.3577], ["Si", 0.2514, 0.0015, 0.3576], ["Si", 0.998, 0.7502, 0.3568], ["Si", 0.2526, 0.5011, 0.3564], ["Si", 0.5016, 0.2517, 0.3561], ["Si", 0.7503, 0.0052, 0.3561], ["Si", 0.5, 0.7521, 0.3575], ["Si", 0.7528, 0.5034, 0.358], ["Si", 0.125, 0.125, 0.312], ["Si", 0.375, 0.375, 0.312], ["Si", 0.125, 0.625, 0.312], ["Si", 0.375, 0.875, 0.312], ["Si", 0.625, 0.125, 0.312], ["Si", 0.875, 0.375, 0.312], ["Si", 0.625, 0.625, 0.312], ["Si", 0.875, 0.875, 0.312], ["Si", 0.0, 0.0, 0.2674], ["Si", 0.25, 0.25, 0.2674], ["Si", 0.0, 0.5, 0.2674], ["Si", 0.25, 0.75, 0.2674], ["Si", 0.5, 0.0, 0.2674], ["Si", 0.75, 0.25, 0.2674], ["Si", 0.5, 0.5, 0.2674], ["Si", 0.75, 0.75, 0.2674], ["Si", 0.125, 0.375, 0.2228], ["Si", 0.375, 0.125, 0.2228], ["Si", 0.125, 0.875, 0.2228], ["Si", 0.375, 0.625, 0.2228], ["Si", 0.625, 0.375, 0.2228], ["Si", 0.875, 0.125, 0.2228], ["Si", 0.625, 0.875, 0.2228], ["Si", 0.875, 0.625, 0.2228], ["Si", 0.0, 0.25, 0.1783], ["Si", 0.25, 0.0, 0.1783], ["Si", 0.0, 0.75, 0.1783], ["Si", 0.25, 0.5, 0.1783], ["Si", 0.5, 0.25, 0.1783], ["Si", 0.75, 0.0, 0.1783], ["Si", 0.5, 0.75, 0.1783], ["Si", 0.75, 0.5, 0.1783], ["Si", 0.125, 0.125, 0.1337], ["Si", 0.375, 0.375, 0.1337], ["Si", 0.125, 0.625, 0.1337], ["Si", 0.375, 0.875, 0.1337], ["Si", 0.625, 0.125, 0.1337], ["Si", 0.875, 0.375, 0.1337], ["Si", 0.625, 0.625, 0.1337], ["Si", 0.875, 0.875, 0.1337], ["Si", 0.9975, 0.0031, 0.0876], ["Si", 0.2511, 0.2502, 0.0877], ["Si", 0.0048, 0.4951, 0.0894], ["Si", 0.2504, 0.7449, 0.0885], ["Si", 0.5056, 0.9974, 0.0911], ["Si", 0.7547, 0.242, 0.0881], ["Si", 0.5021, 0.4949, 0.0863], ["Si", 0.7477, 0.7491, 0.0897], ["Si", 0.1255, 0.3716, 0.0401], ["Si", 0.385, 0.1233, 0.0476], ["Si", 0.1179, 0.8705, 0.046], ["Si", 0.3767, 0.6223, 0.0404], ["Si", 0.6231, 0.3551, 0.0435], ["Si", 0.8782, 0.1236, 0.0373], ["Si", 0.6243, 0.8728, 0.0444], ["Si", 0.8666, 0.6138, 0.0487], ["Si", 0.9817, 0.276, 0.9915], ["Si", 0.2716, 0.9801, 0.01], ["Si", 0.9955, 0.7291, 0.0052], ["Si", 0.2238, 0.524, 0.9972], ["Si", 0.5205, 0.2122, 0.995], ["Si", 0.7303, 0.0064, 0.9967], ["Si", 0.4752, 0.778, 0.9989], ["Si", 0.7658, 0.4679, 0.0047], ["Hf", 0.9824, 0.825, 0.7009], ["O", 0.681, 0.8786, 0.7854], ["O", 0.9689, 0.3739, 0.8277], ["O", 0.18, 0.9989, 0.5593], ["O", 0.9475, 0.8454, 0.5553], ["O", 0.7362, 0.4881, 0.8809], ["O", 0.9982, 0.5073, 0.7094], ["O", 0.451, 0.8248, 0.8606], ["O", 0.0398, 0.9174, 0.9154], ["O", 0.0146, 0.1347, 0.7389], ["O", 0.8522, 0.7163, 0.7247], ["O", 0.0246, 0.0489, 0.4858], ["Hf", 0.652, 0.0397, 0.8122], ["O", 0.2655, 0.8146, 0.8096], ["O", 0.0098, 0.0731, 0.6133], ["Hf", 0.9994, 0.0633, 0.8053], ["Hf", 0.8766, 0.7011, 0.5826], ["Hf", 0.3597, 0.6644, 0.8463], ["O", 0.338, 0.901, 0.62], ["Hf", 0.1238, 0.0683, 0.9178], ["O", 0.2872, 0.8007, 0.489], ["O", 0.4087, 0.4099, 0.7294], ["O", 0.7133, 0.7483, 0.8929], ["O", 0.6955, 0.7526, 0.5967], ["O", 0.5822, 0.9116, 0.6814], ["Hf", 0.9814, 0.0219, 0.5473], ["O", 0.1955, 0.686, 0.8742], ["Hf", 0.487, 0.0664, 0.7154], ["O", 0.6183, 0.655, 0.7258], ["O", 0.4632, 0.2627, 0.9499], ["O", 0.6898, 0.7609, 0.4929], ["O", 0.8244, 0.1079, 0.7939], ["Hf", 0.1914, 0.0418, 0.7308], ["Hf", 0.1854, 0.5553, 0.7427], ["O", 0.5159, 0.0584, 0.864], ["O", 0.7598, 0.3436, 0.5911], ["Hf", 0.5463, 0.8411, 0.6196], ["O", 0.7864, 0.5749, 0.5422], ["O", 0.2245, 0.6456, 0.6236], ["O", 0.6491, 0.4535, 0.6761], ["Hf", 0.8125, 0.1385, 0.7229], ["O", 0.6813, 0.5377, 0.9696], ["O", 0.4825, 0.0024, 0.4975], ["O", 0.0349, 0.1466, 0.8626], ["Hf", 0.3374, 0.3472, 0.7909], ["O", 0.281, 0.0648, 0.8832], ["O", 0.7713, 0.9367, 0.9515], ["Hf", 0.6006, 0.3571, 0.624], ["O", 0.7937, 0.077, 0.557], ["O", 0.0385, 0.236, 0.9421], ["O", 0.7853, 0.5425, 0.7907], ["Hf", 0.3572, 0.9695, 0.8303], ["O", 0.9582, 0.6939, 0.8671], ["Hf", 0.0866, 0.7742, 0.8201], ["O", 0.5608, 0.5072, 0.5834], ["O", 0.2562, 0.2176, 0.4978], ["Hf", 0.3301, 0.2973, 0.6789], ["O", 0.9827, 0.4646, 0.4886], ["Hf", 0.3821, 0.5745, 0.5957], ["Lu", 0.3515, 0.901, 0.5405], ["Hf", 0.8683, 0.8564, 0.8957], ["O", 0.2011, 0.0597, 0.7968], ["O", 0.7698, 0.1724, 0.6603], ["O", 0.3695, 0.8834, 0.9864], ["O", 0.3851, 0.3785, 0.4625], ["Hf", 0.2816, 0.7803, 0.673], ["O", 0.4718, 0.0082, 0.7817], ["Hf", 0.6169, 0.6393, 0.5352], ["O", 0.1958, 0.4379, 0.6785], ["O", 0.4673, 0.5652, 0.8818], ["O", 0.3396, 0.6538, 0.7199], ["O", 0.002, 0.4786, 0.9032], ["Hf", 0.6223, 0.0991, 0.5382], ["O", 0.9701, 0.2535, 0.5546], ["Hf", 0.6258, 0.5983, 0.9126], ["O", 0.1772, 0.1751, 0.6799], ["Lu", 0.5878, 0.9064, 0.9068], ["O", 0.1331, 0.9254, 0.6721], ["O", 0.5327, 0.7479, 0.951], ["O", 0.3166, 0.5353, 0.7985], ["O", 0.2858, 0.2089, 0.6069], ["O", 0.3039, 0.4515, 0.5581], ["O", 0.6411, 0.1204, 0.7444], ["Hf", 0.0835, 0.6254, 0.9219], ["O", 0.7404, 0.973, 0.8668], ["Hf", 0.8738, 0.5259, 0.8438], ["O", 0.1281, 0.6344, 0.4599], ["O", 0.2457, 0.3226, 0.8536], ["Hf", 0.065, 0.5505, 0.6449], ["O", 0.8735, 0.3793, 0.9824], ["O", 0.4559, 0.6919, 0.6495], ["O", 0.9609, 0.9078, 0.8349], ["Hf", 0.0726, 0.327, 0.8751], ["O", 0.4926, 0.207, 0.6659], ["O", 0.8612, 0.3174, 0.7279], ["Lu", 0.7992, 0.5171, 0.7258], ["O", 0.4216, 0.4398, 0.6433], ["O", 0.4578, 0.7304, 0.5636], ["Hf", 0.0408, 0.3192, 0.7103], ["Hf", 0.7008, 0.8211, 0.7273], ["O", 0.2272, 0.5081, 0.944], ["O", 0.6173, 0.0996, 0.9796], ["Hf", 0.891, 0.2226, 0.6144], ["Hf", 0.3398, 0.2807, 0.5506], ["O", 0.8707, 0.8853, 0.458], ["O", 0.1649, 0.3673, 0.7581], ["O", 0.3391, 0.9398, 0.7098], ["O", 0.636, 0.1317, 0.466], ["O", 0.5396, 0.5444, 0.4886], ["O", 0.0638, 0.8959, 0.7581], ["O", 0.474, 0.2789, 0.822], ["O", 0.7698, 0.3078, 0.494], ["O", 0.07, 0.6272, 0.7863], ["O", 0.1147, 0.6363, 0.9925], ["O", 0.3435, 0.1803, 0.736], ["Hf", 0.8808, 0.405, 0.5361], ["Hf", 0.1931, 0.047, 0.6219], ["O", 0.9796, 0.5374, 0.5863], ["O", 0.5223, 0.2418, 0.5614], ["O", 0.8406, 0.9492, 0.7066], ["O", 0.9923, 0.3451, 0.6459], ["O", 0.9464, 0.7318, 0.9537], ["Lu", 0.412, 0.2252, 0.8846], ["Hf", 0.4904, 0.5549, 0.6982], ["O", 0.5423, 0.9784, 0.5771], ["O", 0.2059, 0.0666, 0.9742], ["O", 0.1268, 0.6957, 0.6986], ["O", 0.9497, 0.7127, 0.6431]]}, "definitions": "The barrier for holes is the channel's valence edge less the insulator's, and that for electrons is the insulator's conduction edge less the channel's. By our own rule, the glass's valence edge passes over one filled level for every 20 anions, which in oxides usually puts it 0.2 to 0.7 eV under the highest, and with nitrogen can put it further. Its conduction edge passes over up to as many empty levels that are spread over fewer than ten atoms.", "run_times": ["r²SCAN and HSE06 on the channel's crystal in our DFT code (8 atoms): 26 s on 16 vCPUs (Intel Xeon).", "melt, quench and vibrations of the glass with PET-MAD, 6 runs (106 atoms): 2,102 to 2,278 s each on 4 vCPUs (AMD EPYC).", "r²SCAN relaxation of the glass in our DFT code, 6 runs (106 atoms): 373 to 878 s each on 16 vCPUs (AMD EPYC, Intel Xeon).", "levels of the glass in our DFT code, once with HSE06 and twice with dielectric-dependent PBE0, 6 runs (106 atoms): 499 to 894 s each on 16 vCPUs (AMD EPYC, Intel Xeon).", "melt and quench of the insulator on the channel with PET-MAD, 10 runs (216 atoms): 891 to 3,690 s each on 16 vCPUs (AMD EPYC).", "r²SCAN relaxation of the stack in our DFT code, 10 runs (216 atoms): 220 to 406 s each on 16 vCPUs (Intel Xeon)."]}